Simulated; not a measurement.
{"formula": "Al8SbAs7", "space_group": "F-43m", "property": "refractive index and optical absorption", "method": {"name": "r²SCAN by independent particles, moved to HSE06's gap, without excitons, local fields, phonons or spin–orbit coupling", "program": "dft", "known_error": "In our tests on 54 crystals with direct gaps over 1.2 eV, it missed the refractive index measured below the gap by 3% on average, while Abbe numbers were about a quarter too high, and absorption near the edge was often only half the measured."}, "notes": ["If p, d or f levels of Sb form a band edge, spin–orbit coupling mixes them, which can brighten a weak or forbidden transition, though not one that parity forbids.", "The onsets share the error of HSE06's gap. In our tests on 150 semiconductors to which it gave 1 to 4 eV, HSE06 missed the measured gap by 0.3 eV on average, and was up to about 1 eV too narrow in ionic ones.", "The remaining notes are on the crystal's structure and ground state.", "The gap in r²SCAN is typically 20 to 30% too narrow, by our tests.", "With spin–orbit coupling a gap in r²SCAN is usually too narrow, so it needn't be nearer the real one than the gap without."], "caution": "Some of these results are doubtful; see the notes after them.", "structure": {"cell": {"a": 11.485}, "sites": [["Al", "16e", 0.13, 0.13, 0.13], ["Al", "16e", 0.6246, 0.6246, 0.6246], ["Sb", "4a", 0, 0, 0], ["As", "4b", 0.5, 0.5, 0.5], ["As", "24g", 0.5004, 0.25, 0.25]], "relaxed_in": "r²SCAN", "starting_structure": "an ordered model of a disordered alloy, made by putting other elements into a structure from the Materials Project or the Crystallography Open Database and relaxing it with the learned potential PET-OMat"}, "values": {"refractive_index_at_long_wavelengths": 2.89, "electronic_permittivity": 8.34, "refractive_index_at_589_nm": 3.17, "abbe_number": null, "onset_of_direct_absorption_at_1_per_μm_eV": 2.48, "onset_above_band_gap_eV": 0.83, "onset_of_direct_absorption_at_10_per_μm_eV": 3.39, "direct_absorption_at_589_nm_per_μm": 0.23, "efficiency_of_an_ideal_solar_cell_0.5_μm_thick_by_direct_absorption_percent": 11.3}, "ground_state": {"method": "r²SCAN", "program": "dft", "energy_above_hull_meV_per_atom": 20, "magnetic_order": "none"}, "notes_on_the_results": {"notes": ["Every transition is moved up by 0.27 eV, which makes the least direct gap 1.65 eV, as in HSE06. That is also its band gap.", "The transition across r²SCAN's least direct gap, at Γ, is weak: its Kane energy 2|p|²/m is 0.62 eV, as a mean over polarisations. That is summed over the 3 transitions within about 0.03 eV of the lowest. The first transition at that point whose mean Kane energy is 1 eV or more lies 0.68 eV higher.", "Direct absorption that is under 1 per μm, but can still matter in a thick piece, begins at the least direct gap of 1.65 eV.", "Up to 9 eV, the mean ε₂, smoothed, has a peak of 32 at 4.8 eV.", "Light of 589 nm lies above the direct gap, so the index there is the real part of a complex one, which we haven't tested and which can change fast with the wavelength. The index rises by 0.2528 from 656 to 486 nm, for an Abbe number of 8.6, which doesn't count, since the crystal absorbs at or near those wavelengths.", "Sunlight (AM1.5G) offers 23.9 mA/cm² above the band gap of 1.65 eV, of which a film 500 nm thick on a mirror, with no reflection at its front, absorbs 9.3. With only the radiative loss of a perfect absorber with that gap, a film's efficiency would be 11.3%.", "Spin–orbit coupling, which is left out, narrows the band gap by 0.14 eV, and may move the onsets by as much."]}, "run_times": {"this_property": ["HSE06 single point (16 atoms, 4×4×4 k-mesh): 20 s on 16 vCPUs (AMD EPYC).", "r²SCAN single point with independent-particle optics, 2 runs (16 atoms, 4×4×4 k-mesh): 18 s (1 k-point for the optics, 24 empty bands) and 2.6 min (70 empty bands) on 4 vCPUs (AMD EPYC).", "Together these used 17 vCPU-minutes."]}}